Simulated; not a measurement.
{"material": "amorphous SiO₂/largely crystalline HfO₂ with an oxide layer of 75% C and 25% Ag", "family": "dipole layers between amorphous silica and largely crystalline hafnia", "design": {"dopant": "C", "codopant": "Ag", "share": 25}, "added_cations_1e14_per_cm2": {"Ag": 1.81, "C": 5.44}, "method": "Learned potentials made this structure. NEP89 quenched the two films, and PET-MAD relaxed them, and then, with every mass set to 25 u, melted the middle of the stack at 5000 K, held it at 3200 K for 4.5 ps, cooled it to 1400 K in 9 ps and then to 100 K, and relaxed it. r²SCAN at 500 eV (PAW, Γ point, dipole correction) then relaxed it for up to 12 steps, towards 0.12 eV/Å. Atoms tagged 0 stayed where the potentials put them, and those tagged 2 moved as one body. The undoped stacks' and crystalline oxides' values were calculated beforehand in the DFT code, with the same PAW files. A threshold shift is the vacuum step of a blank, which is the same stack with a layer of HfO₂, less this stack's. In trials with C alone, no chain of bonds joined the silica to the hafnia in 12 of 16 cells. The shift of such a cell is that of two separate faces with the oxide between them, and not of a bonded gate stack. About half of the carbon was free CO₂.", "check_against_measurements": "This method missed its check: for six elements, differences between mean shifts were 0.32 V off, where 0.25 was allowed and predicting no change gives 0.44. That supports a large change's direction, and not its size. The other quantities are unchecked. No measured shift was compared for Ag. No measured shift was compared for C.", "limits": "There is no silicon channel, gate metal or fixed charge, and the layer was put at the interface by hand. The potentials have no explicit long-range electrostatics. PET-MAD's energies favour large dipoles more than r²SCAN's do, so it probably exaggerates differences between layers. The slab's free faces can set its gap. The melt's height is fixed by an assumed volume for each oxide, which the added thickness mostly repeats.", "note": "This is one small glass. Its step scatters from glass to glass by 0.6 to 1.2 V, depending on the layer, so only the mean of many is a prediction. A state's shares are as the DFT code divides it among the atoms, and another division would give other shares.", "zero_of_the_shifts": "The blank only adds HfO₂ to HfO₂, which should shift nothing, yet its vacuum step lies 0.26 ± 0.05 V from that of the stack with no layer, for an unknown cause. So the zero of these shifts is unsure by about that much, and those from the blank were mostly more negative than the measured ones.", "threshold_shift_of_all_cells_V": {"mean": -0.97, "standard_error": 0.121, "cells": 117, "mean_from_the_stack_with_no_layer": -0.696}, "r2SCAN": {"vacuum_step_hafnia_less_silica_eV": 0.155, "slab_gap_eV": 3.421, "highest_filled_state_shares": {"Si": 0.0, "O": 0.73, "Hf": 0.04, "C": 0.01, "Ag": 0.22}, "lowest_empty_state_shares": {"Si": 0.12, "O": 0.58, "Hf": 0.02, "C": 0.04, "Ag": 0.24}, "threshold_shift_V": -2.007, "largest_force_left_eV_per_angstrom": 0.286, "dopants": {"Ag": {"effective_coordination_number": 2.71, "oxygen_bond_angstrom": 2.254, "share_of_its_oxygens_on_Si": 0.0, "share_of_its_oxygens_on_Hf": 0.6}, "C": {"effective_coordination_number": 2.33, "oxygen_bond_angstrom": 1.203, "share_of_its_oxygens_on_Si": 0.0, "share_of_its_oxygens_on_Hf": 0.36}}, "Si_O_Si_bridges": 48, "oxygens_on_one_Si": 0, "O_O_bonds": 0}, "structure_from_the_learned_potentials": {"cell_angstrom": [10.5, 10.5, 30.0], "elements": "Si Si Si O O O O O Si O O O O O O O O O Si O Si O O O Si O O O O O Si O Si O O Si Si O Si Si Si O O O Si O O O Si O O Si O Si Si O O O O O O O O Si O O O Si Si O Si Si Hf O O Hf Hf O Hf O O O O O O Hf O Hf O Hf Hf O O Hf Hf O O O O Hf O O Hf O O O O Hf Hf Hf O Hf O O O O O Hf O O O O O Hf O Hf Hf O Hf O O O Hf O Hf O O O O O Hf O O O C C O O O O Ag O C Ag O O O C O C O O O C O", "tags": "101000110010010110110100101010110101100011110110011011010001100101011000122122212221121222221212122211121121112211112121112121221111222221211121111111111111111111111", "positions_angstrom": [[4.955, 8.117, 11.39], [5.356, 6.507, 5.936], [5.48, 1.683, 9.281], [4.18, 5.397, 5.775], [1.628, 4.806, 5.703], [1.114, 8.47, 7.87], [4.566, 2.476, 10.38], [4.758, 3.951, 12.531], [8.049, 5.33, 6.147], [6.78, 2.412, 8.6], [0.077, 1.555, 12.541], [6.089, 2.103, 6.084], [2.906, 4.525, 7.999], [2.82, 2.139, 12.539], [0.042, 10.028, 6.071], [8.714, 3.158, 11.639], [4.982, 6.694, 12.213], [6.75, 5.894, 5.342], [2.942, 5.594, 9.206], [5.888, 9.242, 12.126], [1.043, 8.726, 6.277], [5.5, 7.951, 9.873], [2.514, 9.02, 5.718], [9.442, 9.755, 8.404], [0.36, 1.798, 9.547], [4.476, 9.098, 7.622], [3.394, 8.547, 11.234], [7.927, 3.803, 6.656], [1.876, 10.152, 12.5], [8.487, 1.21, 6.853], [9.675, 4.187, 10.817], [1.658, 1.288, 10.387], [0.017, 8.71, 9.027], [10.462, 5.108, 11.913], [3.513, 2.834, 6.062], [1.584, 1.168, 12.011], [9.129, 1.579, 11.725], [0.571, 7.324, 5.617], [4.574, 1.642, 6.435], [4.758, 7.742, 8.456], [4.368, 2.461, 11.995], [9.529, 1.126, 10.222], [6.091, 0.446, 10.156], [5.351, 1.305, 12.569], [0.358, 5.767, 6.056], [0.258, 3.372, 9.902], [0.875, 9.198, 10.302], [5.62, 6.753, 7.518], [9.351, 6.058, 8.582], [1.598, 5.847, 10.084], [8.846, 5.037, 9.731], [4.083, 9.208, 6.041], [4.08, 5.17, 10.289], [1.313, 5.96, 11.684], [9.804, 0.37, 7.275], [9.679, 7.4, 9.417], [4.896, 7.964, 5.316], [0.142, 5.61, 7.677], [4.504, 1.344, 8.04], [7.864, 0.658, 12.187], [2.614, 5.382, 12.467], [0.369, 1.413, 7.98], [4.37, 0.25, 5.617], [4.144, 5.325, 11.904], [9.456, 5.36, 5.321], [1.164, 7.495, 12.191], [3.315, 7.041, 8.622], [1.83, 8.835, 11.555], [6.329, 0.273, 11.756], [8.207, 6.273, 7.468], [3.06, 4.377, 6.376], [7.349, 2.369, 7.064], [6.376, 7.325, 19.24], [9.888, 5.208, 24.627], [6.392, 8.015, 24.683], [10.019, 2.267, 19.069], [1.142, 9.166, 24.252], [9.89, 10.458, 24.628], [8.139, 3.915, 24.256], [7.622, 1.706, 15.11], [1.14, 7.696, 22.861], [1.139, 5.172, 22.669], [2.889, 5.208, 24.623], [1.114, 0.844, 18.966], [9.686, 9.327, 13.261], [2.89, 1.332, 23.153], [4.346, 3.746, 18.686], [8.142, 9.165, 24.256], [6.387, 2.765, 24.684], [6.389, 1.329, 23.158], [1.14, 3.916, 24.251], [8.138, 2.444, 22.87], [6.416, 0.624, 21.003], [2.891, 6.582, 23.153], [8.044, 4.909, 20.622], [4.648, 10.421, 22.67], [10.076, 9.049, 20.539], [2.891, 8.018, 24.678], [4.646, 5.172, 22.671], [4.64, 3.916, 24.253], [8.42, 1.118, 18.946], [6.428, 6.476, 21.008], [1.17, 10.269, 20.686], [8.141, 7.695, 22.867], [9.842, 6.318, 20.988], [6.404, 3.896, 20.563], [8.139, 5.169, 22.673], [3.055, 7.623, 19.308], [9.706, 7.494, 19.292], [3.019, 2.414, 18.979], [4.643, 7.696, 22.865], [9.888, 1.33, 23.156], [9.968, 1.129, 21.016], [9.69, 3.796, 20.355], [4.124, 5.28, 15.258], [8.111, 6.131, 18.95], [8.139, 10.42, 22.673], [8.246, 10.426, 20.449], [6.39, 5.206, 24.63], [0.038, 3.282, 15.402], [2.641, 1.601, 16.944], [1.135, 6.63, 19.09], [1.138, 10.421, 22.669], [1.552, 10.492, 17.167], [9.893, 8.018, 24.679], [4.546, 10.43, 20.516], [4.644, 9.166, 24.254], [1.138, 2.445, 22.862], [1.197, 4.948, 20.426], [4.613, 6.311, 18.905], [8.482, 7.35, 13.15], [1.211, 3.557, 18.874], [6.392, 6.58, 23.157], [4.641, 2.446, 22.864], [9.889, 6.581, 23.155], [6.391, 10.456, 24.632], [2.892, 10.458, 24.622], [4.344, 0.931, 18.92], [2.888, 2.768, 24.677], [2.9, 6.278, 20.951], [4.583, 4.775, 20.376], [2.833, 1.119, 21.026], [9.89, 2.768, 24.681], [2.732, 9.04, 20.678], [5.241, 4.983, 15.393], [9.088, 8.336, 13.21], [9.794, 7.339, 16.872], [9.39, 3.333, 17.306], [4.756, 9.758, 15.924], [6.356, 4.698, 15.51], [10.057, 5.378, 16.023], [4.993, 8.713, 19.593], [10.389, 8.472, 16.797], [2.29, 2.598, 15.021], [10.368, 1.454, 16.728], [7.607, 9.898, 15.323], [0.538, 8.977, 15.84], [10.096, 2.686, 16.433], [5.968, 8.063, 16.93], [5.357, 8.925, 16.432], [10.329, 9.16, 17.911], [2.858, 3.759, 20.748], [7.852, 8.707, 19.405], [7.626, 0.557, 15.225], [2.588, 8.972, 17.866]]}, "structure_after_r2SCAN": {"cell_angstrom": [10.5, 10.5, 30.0], "elements": "Si Si Si O O O O O Si O O O O O O O O O Si O Si O O O Si O O O O O Si O Si O O Si Si O Si Si Si O O O Si O O O Si O O Si O Si Si O O O O O O O O Si O O O Si Si O Si Si Hf O O Hf Hf O Hf O O O O O O Hf O Hf O Hf Hf O O Hf Hf O O O O Hf O O Hf O O O O Hf Hf Hf O Hf O O O O O Hf O O O O O Hf O Hf Hf O Hf O O O Hf O Hf O O O O O Hf O O O C C O O O O Ag O C Ag O O O C O C O O O C O", "tags": "101000110010010110110100101010110101100011110110011011010001100101011000122122212221121222221212122211121121112211112121112121221111222221211121111111111111111111111", "positions_angstrom": [[4.949, 8.105, 11.38], [5.356, 6.507, 5.936], [5.487, 1.673, 9.282], [4.18, 5.397, 5.775], [1.628, 4.806, 5.703], [1.114, 8.47, 7.87], [4.588, 2.484, 10.361], [4.777, 3.929, 12.518], [8.049, 5.33, 6.147], [6.78, 2.412, 8.6], [0.052, 1.478, 12.502], [6.089, 2.103, 6.084], [2.906, 4.525, 7.999], [2.817, 2.136, 12.446], [0.042, 10.028, 6.071], [8.722, 3.16, 11.642], [4.974, 6.689, 12.208], [6.75, 5.894, 5.342], [2.952, 5.591, 9.212], [5.909, 9.212, 12.101], [1.043, 8.726, 6.277], [5.51, 7.934, 9.865], [2.514, 9.02, 5.718], [9.442, 9.755, 8.404], [0.342, 1.801, 9.546], [4.476, 9.098, 7.622], [3.396, 8.547, 11.206], [7.927, 3.803, 6.656], [1.891, 10.15, 12.487], [8.487, 1.21, 6.853], [9.679, 4.188, 10.825], [1.626, 1.249, 10.362], [0.017, 8.71, 9.027], [10.459, 5.134, 11.903], [3.513, 2.834, 6.062], [1.579, 1.16, 11.995], [9.111, 1.572, 11.71], [0.571, 7.324, 5.617], [4.574, 1.642, 6.435], [4.758, 7.742, 8.456], [4.363, 2.442, 11.975], [9.486, 1.155, 10.184], [6.092, 0.426, 10.141], [5.336, 1.276, 12.533], [0.358, 5.767, 6.056], [0.268, 3.376, 9.913], [0.869, 9.166, 10.312], [5.62, 6.753, 7.518], [9.351, 6.058, 8.582], [1.612, 5.843, 10.091], [8.852, 5.031, 9.725], [4.083, 9.208, 6.041], [4.094, 5.168, 10.285], [1.334, 5.952, 11.696], [9.804, 0.37, 7.275], [9.671, 7.401, 9.404], [4.896, 7.964, 5.316], [0.142, 5.61, 7.677], [4.504, 1.344, 8.04], [7.856, 0.655, 12.174], [2.63, 5.345, 12.47], [0.369, 1.413, 7.98], [4.37, 0.25, 5.617], [4.164, 5.303, 11.904], [9.456, 5.36, 5.321], [1.205, 7.478, 12.216], [3.315, 7.041, 8.622], [1.833, 8.823, 11.567], [6.331, 0.254, 11.747], [8.207, 6.273, 7.468], [3.06, 4.377, 6.376], [7.349, 2.369, 7.064], [6.686, 7.497, 18.43], [10.188, 5.382, 23.83], [6.692, 8.189, 23.886], [10.338, 2.443, 18.303], [1.442, 9.34, 23.455], [10.19, 10.632, 23.831], [8.439, 4.09, 23.459], [7.753, 2.037, 15.007], [1.44, 7.87, 22.064], [1.439, 5.346, 21.872], [3.189, 5.383, 23.826], [1.423, 1.007, 18.177], [9.098, 8.672, 12.808], [3.19, 1.507, 22.356], [4.615, 3.92, 17.898], [8.442, 9.339, 23.459], [6.687, 2.94, 23.886], [6.689, 1.503, 22.361], [1.44, 4.09, 23.454], [8.438, 2.619, 22.073], [6.72, 0.783, 20.2], [3.191, 6.757, 22.356], [8.342, 5.086, 19.829], [4.949, 10.596, 21.873], [10.362, 9.229, 19.758], [3.191, 8.193, 23.881], [4.946, 5.347, 21.874], [4.941, 4.09, 23.456], [8.746, 1.284, 18.124], [6.72, 6.653, 20.2], [1.454, 10.433, 19.9], [8.441, 7.87, 22.07], [10.156, 6.495, 20.192], [6.702, 4.082, 19.754], [8.439, 5.343, 21.876], [3.361, 7.801, 18.466], [10.001, 7.679, 18.51], [3.327, 2.548, 18.273], [4.943, 7.871, 22.068], [10.188, 1.504, 22.359], [10.271, 1.314, 20.213], [9.992, 3.975, 19.573], [4.403, 5.284, 15.262], [8.428, 6.318, 18.167], [8.44, 10.594, 21.876], [8.543, 10.607, 19.643], [6.69, 5.38, 23.833], [0.419, 3.582, 14.684], [2.969, 1.764, 16.217], [1.43, 6.806, 18.278], [1.439, 10.596, 21.872], [1.86, 10.682, 16.367], [10.193, 8.192, 23.882], [4.854, 10.579, 19.722], [4.944, 9.34, 23.457], [1.438, 2.619, 22.065], [1.5, 5.137, 19.637], [4.918, 6.479, 18.078], [8.023, 6.66, 13.267], [1.529, 3.729, 18.093], [6.692, 6.754, 22.36], [4.941, 2.621, 22.067], [10.19, 6.755, 22.358], [6.691, 10.63, 23.835], [3.192, 10.633, 23.825], [4.696, 1.104, 18.144], [3.188, 2.943, 23.88], [3.207, 6.462, 20.129], [4.882, 4.967, 19.586], [3.135, 1.288, 20.219], [10.191, 2.942, 23.884], [3.007, 9.211, 19.823], [5.49, 5.144, 15.675], [8.564, 7.667, 13.04], [10.011, 7.581, 16.067], [9.717, 3.539, 16.555], [5.102, 9.849, 14.954], [6.597, 5.054, 15.992], [10.383, 5.631, 15.27], [5.291, 8.865, 18.798], [10.642, 8.698, 16.008], [2.755, 3.526, 14.966], [10.707, 1.68, 15.889], [8.042, 10.289, 15.508], [0.754, 9.216, 15.034], [10.445, 2.93, 15.678], [6.197, 8.17, 16.115], [5.636, 9.032, 15.56], [10.664, 9.345, 17.145], [3.165, 3.94, 19.99], [8.144, 8.887, 18.615], [7.909, 0.924, 15.29], [2.931, 9.141, 16.987]]}, "run_times": ["melt and quench of 2 cells with the learned potential PET-MAD, 64 runs (165 atoms): 2,186 to 5,695 s each on 4 vCPUs (AMD EPYC, Intel Xeon).", "r²SCAN relaxation, 126 runs (165 atoms): 220 to 1,682 s each on 16 vCPUs (AMD EPYC, Intel Xeon).", "HSE06 single point, 4 runs (165 atoms): 579 to 944 s each on 16 vCPUs (AMD EPYC, Intel Xeon)."]}